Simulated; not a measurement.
{"film": "amorphous MgAl₂O₄", "guest": "Os", "method": "Plane-wave PAW DFT in our DFT code, at Γ, in fixed periodic cells with one added atom of the guest. Many starts were proposed by a learned potential, and r²SCAN found every structure here, with a cutoff of 330 eV, coarse grids and a held total spin. Energies are single points at those structures, with a free spin and the program's search for lower electronic states, in r²SCAN, r²SCAN+rVV10 and PBEsol at 570 eV, and in HSE06 and DD-PBE0 at 510 eV. (The cutoffs are smooth, and the program's warnings quote their upper ends, 10% higher.) Another method may prefer another site, spin or path than r²SCAN's. DD-PBE0 is PBE0 with 1/ε∞ of exact exchange, here 0.36. A full shell with a wide gap was tested for a magnetic state only in r²SCAN. There is no spin–orbit coupling, and no thermal or zero-point term. A cell's highest filled and lowest empty Kohn–Sham levels are given where they lie at the guest, shifted for its images, which can put them outside the gap.", "cells": "The film is modelled by 6 periodic cells, with no surface, which were chosen from 8 for a low energy and a wide gap. First the learned potential PET-MAD-S 1.6 quenched them from the melt at a median rate of about 60 K/ps, with springs to keep hot anions from pairing. r²SCAN, in an earlier build of our DFT code, then aged each by keeping whichever of over 100 local disturbances lowered it, and r²SCAN+rVV10 relaxed it to zero stress. This record uses 2 of them.", "check_against_measurements": "We found no measured energy of solution or charge level to check these against. Ten ions' bonds in silica, two silicate glasses and As₂Se₃ were a mean of 3.7% from those in X-ray absorption, and mostly too long, which missed our mark of 3%. The measured ions have compensating charges nearby, which these lack, and six are in a glass of another composition.", "known_errors": "Cells scatter by a median 0.14 eV, and in 10 trials another seed's first search moved the stablest energy by a mean of 0.15 eV (each about 6% of a typical one), and at worst by 0.65 eV. In cells four times as large, 9 energies at charge +1 moved by a mean of 0.02 eV (about 1%), 16 at +2 by 0.10 eV (2%), and 10 at higher charges by 0.25 eV (5%), and at worst by 0.53 eV. About a tenth of charged sites have a potential that is centred away from the guest, and can be further off. VASP's r²SCAN, at the same structures, differed from 21 energies of solution by a mean of 0.04 eV (1.5%). A search twice as hard found a site over 0.1 eV lower for 16 of 81 charges, and ended that much higher for 3. Real films have rarer and deeper sites, and other defects, than a few small cells do, and their density may differ.", "film_alone": {"atoms_in_a_cell": {"Al": 30, "Mg": 15, "O": 60}, "density_g_per_cm3": 3.11, "r²SCAN_permittivity_at_Γ_as_a_median_of_three_cells": {"static": 8.49, "optical": 2.79}, "gap_at_Γ_eV": {"r²SCAN": 4.29, "r²SCAN+rVV10": 4.22, "PBEsol": 3.54, "HSE06": 5.33, "DD-PBE0": 7.17}}, "definitions": "An energy of solution is that of moving one atom from its own crystal (hcp Os, relaxed in each semilocal method on a dense mesh), or from the vacuum, to the lowest site found in a cell. Any electrons go to or from the middle of that method's gap. A real contact sets another Fermi level, and each eV higher adds the charge × 1 eV, so a negative energy needn't mean that the metal dissolves. A charge is the whole cell's, and needn't be the guest's oxidation state. Its images are corrected by Kumagai and Oba's scheme. Charges from −1 to +4 were tried. A learned potential relaxed over 100 starts in a cell, in its voids and its bonds, and at each charge r²SCAN relaxed the lowest few and some others. In cell 1 r²SCAN also started from low sites found there for V, Fe and Ni. In cell 2 r²SCAN also started from low sites found there for Sb and Ge. The guest replaces no atom, so a slow reaction with the film could end lower. A charge has values only if r²SCAN leaves no loose electron, hole or spin in the film in at least half of the cells, though the film's own bonds may take up or give a pair of electrons. A level under 0 or over the gap lies in a band. Two of the film's atoms count as bonded up to 0.33 Å over their covalent radii's sum, unless both are Si, Ge, B or P and they share two or more N, O or C neighbours. A bond is listed as broken or made only if their distance also changes by over 0.5 Å, and a metal's contacts with metals, Si or Ge aren't listed.", "stablest_charge_at_mid-gap": {"r²SCAN": "+1", "r²SCAN+rVV10": "+1", "PBEsol": "+1", "HSE06": "+2", "DD-PBE0": "+2"}, "its_mean_energy_of_solution_eV": {"from_its_crystal": {"r²SCAN": 5.41, "r²SCAN+rVV10": 5.35, "PBEsol": 5.33}, "from_the_free_atom": {"r²SCAN": -2.68, "r²SCAN+rVV10": -3.21, "PBEsol": -4.13, "HSE06": -2.73, "DD-PBE0": -3.01}}, "references'_moments_μB": {"the_free_atom": 4.0}, "mean_charge_levels_over_the_valence_edge_eV": {"r²SCAN": {"+4/+3": 0.8, "+3/+2": 1.54, "+2/+1": 2.0, "+1/0": 2.61, "0/−1": 3.38}, "r²SCAN+rVV10": {"+4/+3": 0.79, "+3/+2": 1.59, "+2/+1": 1.99, "+1/0": 2.62, "0/−1": 3.35}, "PBEsol": {"+4/+3": 0.97, "+3/+2": 1.27, "+2/+1": 1.56, "+1/0": 2.27, "0/−1": 3.0}, "HSE06": {"+4/+3": 1.66, "+3/+2": 2.2, "+2/+1": 2.83, "+1/0": 3.44, "0/−1": 4.35}, "DD-PBE0": {"+4/+3": 2.66, "+3/+2": 3.19, "+2/+1": 3.99, "+1/0": 4.57, "0/−1": 5.58}}, "methods_agree_on": {"the_stablest_charge": false, "the_sign_from_its_crystal": true, "the_sign_from_the_free_atom": true}, "by_charge": {"−1": {"mean_from_its_crystal_eV": {"r²SCAN": 7.11, "r²SCAN+rVV10": 7.11, "PBEsol": 7.07}, "mean_from_the_free_atom_eV": {"r²SCAN": -0.98, "r²SCAN+rVV10": -1.46, "PBEsol": -2.4, "HSE06": -0.1, "DD-PBE0": 0.37}, "r²SCAN_lowest_sites": {"cell 1": {"from_its_crystal_eV": 7.54, "charge_correction_in_that_eV": 0.19, "film's_bonds_changed": {"broken": {"Al–O": 1}, "made": {"Mg–O": 1}}, "neighbours_Å": "O 2.04, O 2.10, Al 2.34, Al 2.51, O 2.55, Al 2.57, Al 2.79", "guest's_Bader_charge_e": -1.07, "cell's_moment_μB": 1.0, "guest's_Hirshfeld_moment_μB": 0.79, "highest_filled_level": {"over_the_film's_valence_edge_eV": 2.66, "share_on_the_guest": 0.64}, "lowest_empty_level": {"over_the_film's_valence_edge_eV": 3.87, "share_on_the_guest": 0.7}, "atoms_within_3.6_Å_of_the_guest_xyz": "O 0.24 -1.97 0.46; O 0.00 2.10 -0.06; Al 1.14 -0.84 1.86; Al 0.65 1.81 1.62; O -0.56 -0.79 -2.36; Al 1.31 -0.94 -2.00; Al -2.15 -0.96 -1.48; Mg -1.68 1.96 -1.04; Mg 1.49 2.09 -1.34; O -3.01 0.48 -0.83; O 1.91 0.79 2.42; O 1.60 0.71 -2.74; Al -1.15 -3.05 0.54; O -2.41 -2.37 -0.45; O 2.75 -1.66 -1.20; O 0.13 -1.24 3.20; O 2.75 -1.48 1.56; O -0.47 1.81 3.05"}, "cell 2": {"from_its_crystal_eV": 6.68, "charge_correction_in_that_eV": 0.22, "film's_bonds_changed": {"broken": {"Mg–O": 1}, "made": {"Mg–O": 2}}, "neighbours_Å": "O 2.01, O 2.11, O 2.35, Al 2.37, Al 2.59, Al 2.69, Al 3.10", "guest's_Bader_charge_e": -0.96, "cell's_moment_μB": 1.0, "guest's_Hirshfeld_moment_μB": 0.81, "highest_filled_level": {"over_the_film's_valence_edge_eV": 2.92, "share_on_the_guest": 0.6}, "lowest_empty_level": {"over_the_film's_valence_edge_eV": 4.01, "share_on_the_guest": 0.69}, "atoms_within_3.6_Å_of_the_guest_xyz": "O -1.52 0.82 1.04; O 1.22 -0.75 -1.56; O -0.89 0.79 -2.02; Al 0.95 -2.16 -0.25; Al -0.26 2.08 1.48; Al -0.57 -1.04 -2.31; Al 0.89 -0.24 2.53; Mg 2.29 0.94 -1.42; O 1.23 1.51 2.19; Al -1.19 -2.34 1.64; O -0.34 -2.72 -1.49; O -2.46 -1.89 0.52; Mg -2.73 0.72 -1.40; O -0.85 -1.08 2.88; O 0.34 -3.19 1.20; Al -2.04 0.39 2.76; O -2.37 -1.25 -2.34; O -0.43 3.51 0.57; Al -0.05 1.89 -3.05"}}}, "0": {"mean_from_its_crystal_eV": {"r²SCAN": 5.87, "r²SCAN+rVV10": 5.86, "PBEsol": 5.83}, "mean_from_the_free_atom_eV": {"r²SCAN": -2.21, "r²SCAN+rVV10": -2.7, "PBEsol": -3.63, "HSE06": -1.8, "DD-PBE0": -1.62}, "r²SCAN_lowest_sites": {"cell 1": {"from_its_crystal_eV": 6.2, "film's_bonds_changed": {"broken": {"Al–O": 1}, "made": {"Mg–O": 1}}, "neighbours_Å": "O 2.14, O 2.16, O 2.18, O 2.19, Al 2.39, Al 2.41", "guest's_Bader_charge_e": -0.4, "cell's_moment_μB": 0, "highest_filled_level": {"over_the_film's_valence_edge_eV": 2.2, "share_on_the_guest": 0.7}, "atoms_within_3.6_Å_of_the_guest_xyz": "O -0.19 2.13 0.08; O 1.29 0.59 1.63; O 0.11 -2.13 0.47; O -0.76 -0.66 -1.94; Al 1.25 -0.98 -1.79; Al 0.91 -1.26 1.83; Mg 1.32 2.02 -1.21; Al 0.35 2.07 1.73; Mg -1.79 1.85 -1.00; Al -2.39 -1.00 -1.27; O 1.43 0.65 -2.68; O -3.19 0.46 -0.65; O 2.71 -1.70 -1.09; Al -1.32 -3.13 0.67; O -0.02 -1.27 3.27; O 2.60 -1.65 1.68; Al -0.50 0.38 -3.47; O -2.59 -2.42 -0.27"}, "cell 2": {"from_its_crystal_eV": 5.55, "film's_bonds_changed": {"made": {"Mg–O": 1}}, "neighbours_Å": "O 2.07, O 2.14, O 2.14, O 2.28, Al 2.45", "guest's_Bader_charge_e": -0.32, "cell's_moment_μB": 0, "highest_filled_level": {"over_the_film's_valence_edge_eV": 2.39, "share_on_the_guest": 0.73}, "atoms_within_3.6_Å_of_the_guest_xyz": "O -0.99 0.37 -1.79; O -1.71 0.64 1.12; O 1.12 -1.02 -1.51; O 0.89 0.77 1.95; Al 0.83 -2.30 -0.14; Al -0.52 1.85 1.69; Al -0.73 -1.42 -2.20; Mg 2.28 0.61 -1.39; Mg -2.67 0.54 -0.78; Al 0.70 -0.67 2.93; Al -0.16 1.53 -2.84; O -0.44 -2.99 -1.31; O -0.98 -1.35 2.91; O -0.55 3.26 0.76; O -2.58 -2.18 0.65; Al -1.39 -2.69 1.79; Mg 2.90 1.14 1.71; O 3.58 0.18 0.16"}}}, "+1": {"mean_from_its_crystal_eV": {"r²SCAN": 5.41, "r²SCAN+rVV10": 5.35, "PBEsol": 5.33}, "mean_from_the_free_atom_eV": {"r²SCAN": -2.68, "r²SCAN+rVV10": -3.21, "PBEsol": -4.13, "HSE06": -2.57, "DD-PBE0": -2.6}, "r²SCAN_lowest_sites": {"cell 1": {"from_its_crystal_eV": 5.59, "charge_correction_in_that_eV": 0.18, "film's_bonds_changed": {"broken": {"Al–O": 2, "Mg–O": 1}, "made": {"Al–O": 3, "Mg–O": 4}}, "neighbours_Å": "O 2.01, O 2.06, O 2.10, O 2.21, Al 2.41", "guest's_Bader_charge_e": 0.27, "cell's_moment_μB": 1.0, "guest's_Hirshfeld_moment_μB": 0.81, "highest_filled_level": {"over_the_film's_valence_edge_eV": 1.73, "share_on_the_guest": 0.69}, "lowest_empty_level": {"over_the_film's_valence_edge_eV": 2.89, "share_on_the_guest": 0.69}, "atoms_within_3.6_Å_of_the_guest_xyz": "O 1.13 0.75 1.48; O -0.10 -2.00 0.48; O -0.33 2.07 -0.15; O -1.02 -0.27 -1.94; Al 1.10 -0.79 -1.99; Al 0.12 2.19 1.55; Mg 1.31 2.14 -1.31; Al 0.80 -1.97 2.03; Mg -1.83 1.89 -1.37; Al -2.65 -0.79 -1.42; O 1.30 0.83 -2.83; O 2.42 -1.60 1.48; Mg 3.07 0.40 1.23; O 2.53 -1.67 -1.48; Al -1.53 -3.05 0.44; O -3.30 0.69 -0.68; O -0.17 -1.28 3.31; O -2.77 -2.24 -0.45"}, "cell 2": {"from_its_crystal_eV": 5.23, "charge_correction_in_that_eV": 0.21, "film's_bonds_changed": {"broken": {"Mg–O": 1}, "made": {"Mg–O": 2}}, "neighbours_Å": "O 2.00, O 2.01, O 2.13, O 2.23, Al 2.53", "guest's_Bader_charge_e": 0.28, "cell's_moment_μB": 1.0, "guest's_Hirshfeld_moment_μB": 0.84, "highest_filled_level": {"over_the_film's_valence_edge_eV": 1.4, "share_on_the_guest": 0.64}, "lowest_empty_level": {"over_the_film's_valence_edge_eV": 2.44, "share_on_the_guest": 0.73}, "atoms_within_3.6_Å_of_the_guest_xyz": "O -0.90 0.35 -1.75; O -1.56 0.64 1.10; O 1.17 -1.01 -1.46; O 0.97 0.69 1.88; Al 0.89 -2.36 -0.18; Al -0.41 1.87 1.69; Al -0.65 -1.44 -2.22; Mg 2.34 0.63 -1.44; Al 0.82 -0.68 2.98; Mg -2.85 0.37 -1.35; Al -0.13 1.54 -2.86; O -0.85 -1.36 2.86; O -0.41 -3.00 -1.33; O -0.45 3.24 0.71; O -2.48 -2.19 0.63; Al -2.09 0.08 2.82; Al -1.31 -2.73 1.79; O 3.56 0.14 0.18"}}}, "+2": {"mean_from_its_crystal_eV": {"r²SCAN": 5.55, "r²SCAN+rVV10": 5.47, "PBEsol": 5.54}, "mean_from_the_free_atom_eV": {"r²SCAN": -2.53, "r²SCAN+rVV10": -3.09, "PBEsol": -3.92, "HSE06": -2.73, "DD-PBE0": -3.01}, "r²SCAN_lowest_sites": {"cell 1": {"from_its_crystal_eV": 5.97, "charge_correction_in_that_eV": 0.76, "film's_bonds_changed": {"broken": {"Al–O": 2, "Mg–O": 2}, "made": {"Al–O": 4, "Mg–O": 3}}, "neighbours_Å": "O 1.93, O 2.00, O 2.03, O 2.18, Al 2.49", "guest's_Bader_charge_e": 0.82, "cell's_moment_μB": 2.0, "guest's_Hirshfeld_moment_μB": 1.5, "highest_filled_level": {"over_the_film's_valence_edge_eV": 0.54, "share_on_the_guest": 0.68}, "lowest_empty_level": {"over_the_film's_valence_edge_eV": 1.8, "share_on_the_guest": 0.65}, "atoms_within_3.6_Å_of_the_guest_xyz": "O -0.09 -1.83 0.60; O 1.12 0.79 1.45; O -0.31 1.99 -0.22; O -0.95 -0.29 -1.94; Al 1.05 -0.78 -2.12; Al 0.13 2.25 1.50; Mg 1.32 2.27 -1.41; Mg -1.87 2.01 -1.41; Al 0.97 -1.93 2.21; Al -2.65 -0.73 -1.46; O 2.45 -1.48 1.34; O 1.26 0.88 -2.83; Mg 3.08 0.50 1.17; Al -1.52 -2.93 0.47; O 2.46 -1.62 -1.57; O -3.26 0.76 -0.71; O -0.22 -1.19 3.29; O -2.76 -2.14 -0.45"}, "cell 2": {"from_its_crystal_eV": 5.13, "charge_correction_in_that_eV": 0.66, "film's_bonds_changed": {"broken": {"Al–O": 2, "Mg–O": 7}, "made": {"Al–O": 2, "Mg–O": 7}}, "neighbours_Å": "O 1.93, O 2.05, O 2.08, O 2.10, Mg 2.74", "guest's_Bader_charge_e": 0.93, "cell's_moment_μB": 2.0, "guest's_Hirshfeld_moment_μB": 1.56, "highest_filled_level": {"over_the_film's_valence_edge_eV": 1.46, "share_on_the_guest": 0.73}, "lowest_empty_level": {"over_the_film's_valence_edge_eV": 2.58, "share_on_the_guest": 0.69}, "atoms_within_3.6_Å_of_the_guest_xyz": "O 1.56 1.04 0.46; O -1.94 -0.65 0.06; O 1.58 -1.14 -0.71; O -1.00 1.54 1.01; Mg -0.84 -1.98 1.69; Mg 1.07 0.09 2.56; Mg 0.53 2.76 0.41; Al -2.61 1.13 0.24; Al 1.74 -2.27 0.75; O -0.84 0.22 -2.89; O -0.97 -0.35 2.91; Al 3.08 0.18 0.11; O 0.14 -3.15 0.31; O 0.14 2.79 -1.58; Al -1.17 1.87 -2.40; O 1.06 -2.08 2.37; Al 1.84 -1.66 -2.39; O -2.53 2.15 -1.24; Al -1.70 1.32 2.82"}}}, "+3": {"mean_from_its_crystal_eV": {"r²SCAN": 6.16, "r²SCAN+rVV10": 5.99, "PBEsol": 6.04}, "mean_from_the_free_atom_eV": {"r²SCAN": -1.93, "r²SCAN+rVV10": -2.57, "PBEsol": -3.43, "HSE06": -2.27, "DD-PBE0": -2.62}, "r²SCAN_lowest_sites": {"cell 1": {"from_its_crystal_eV": 6.74, "charge_correction_in_that_eV": 1.69, "film's_bonds_changed": {"broken": {"Mg–O": 4}, "made": {"Mg–O": 4}}, "neighbours_Å": "O 1.93, O 1.95, O 2.11, O 2.34, O 2.35", "guest's_Bader_charge_e": 1.53, "cell's_moment_μB": 3.0, "guest's_Hirshfeld_moment_μB": 2.2, "highest_filled_level": {"over_the_film's_valence_edge_eV": -0.01, "share_on_the_guest": 0.75}, "lowest_empty_level": {"over_the_film's_valence_edge_eV": 1.63, "share_on_the_guest": 0.65}, "atoms_within_3.6_Å_of_the_guest_xyz": "O -0.63 -1.28 1.31; O 0.22 1.59 -1.11; O 1.43 0.90 1.27; O -1.59 -0.91 -1.46; O 1.06 -1.14 -1.75; Al -0.25 -0.53 -2.86; O -2.31 1.84 -0.43; Mg -1.90 0.08 2.35; Mg -0.94 2.83 0.64; O -0.92 1.80 2.36; Al 2.92 -0.14 1.29; Al -1.41 2.14 -1.95; Al 0.74 1.31 3.03; Al -0.69 -3.03 1.37; Mg -3.35 0.20 -0.58; Al 2.80 -0.66 -1.83; O 2.47 -1.76 1.69; O 3.51 -0.19 -0.32; Mg 0.62 -3.10 -1.65"}, "cell 2": {"from_its_crystal_eV": 5.58, "charge_correction_in_that_eV": 1.38, "film's_bonds_changed": {"broken": {"Al–O": 8, "Mg–O": 12}, "made": {"Al–O": 9, "Mg–O": 11}}, "neighbours_Å": "O 1.90, O 1.98, O 2.00, O 2.15", "guest's_Bader_charge_e": 1.52, "cell's_moment_μB": 3.0, "guest's_Hirshfeld_moment_μB": 2.31, "highest_filled_level": {"over_the_film's_valence_edge_eV": 0.09, "share_on_the_guest": 0.65}, "lowest_empty_level": {"over_the_film's_valence_edge_eV": 1.93, "share_on_the_guest": 0.71}, "atoms_within_3.6_Å_of_the_guest_xyz": "O 1.12 -0.87 -1.27; O 0.72 -1.18 1.42; O -1.11 0.78 1.47; O 0.01 1.78 -1.20; O 2.74 0.39 0.60; Mg 1.81 2.22 -0.05; Al 2.71 -0.14 -1.05; Mg -0.15 -0.38 3.16; O -0.23 -3.28 0.15; Al -2.77 -0.08 1.82; Al 1.31 -2.93 1.09; Al 1.04 1.65 -2.80; O 2.56 1.42 -1.85; Al 2.70 -0.63 2.07; Al -1.57 2.59 1.71; O -1.87 -1.52 2.58"}}}, "+4": {"mean_from_its_crystal_eV": {"r²SCAN": 7.51, "r²SCAN+rVV10": 7.31, "PBEsol": 6.84}, "mean_from_the_free_atom_eV": {"r²SCAN": -0.58, "r²SCAN+rVV10": -1.25, "PBEsol": -2.62, "HSE06": -1.27, "DD-PBE0": -1.69}, "r²SCAN_lowest_sites": {"cell 1": {"from_its_crystal_eV": 8.16, "charge_correction_in_that_eV": 2.71, "film's_bonds_changed": {"broken": {"Mg–O": 5}, "made": {"Mg–O": 6}}, "neighbours_Å": "O 1.91, O 1.92, O 1.94, O 2.07, O 2.16", "guest's_Bader_charge_e": 1.84, "cell's_moment_μB": 0, "highest_filled_level": {"over_the_film's_valence_edge_eV": -0.23, "share_on_the_guest": 0.6}, "lowest_empty_level": {"over_the_film's_valence_edge_eV": 1.04, "share_on_the_guest": 0.58}, "atoms_within_3.6_Å_of_the_guest_xyz": "O -0.53 -1.48 1.09; O 0.77 -0.30 -1.73; O -0.81 1.76 -0.01; O 1.20 0.07 1.69; O -1.63 -0.54 -1.30; Al -2.21 1.26 -1.19; O 2.33 1.71 -0.25; Al 0.52 1.53 2.43; Al 0.87 -1.67 2.37; Al -0.60 -0.06 -2.97; O -3.04 0.65 0.34; Al -2.94 -1.14 0.07; O -1.26 1.10 2.70; Mg 1.46 -2.25 -1.82; O -1.13 1.60 -2.59; Mg 2.44 0.87 -1.98; O 2.73 -1.79 -0.52; Mg -1.63 -0.86 2.93; Al -0.80 -3.41 0.59; O -0.05 -3.41 -1.14"}, "cell 2": {"from_its_crystal_eV": 6.86, "charge_correction_in_that_eV": 2.51, "film's_bonds_changed": {"broken": {"Al–O": 2, "Mg–O": 13}, "made": {"Al–O": 4, "Mg–O": 10}}, "neighbours_Å": "O 1.96, O 1.97, O 2.02, O 2.03, O 2.07, O 2.12", "guest's_Bader_charge_e": 1.9, "cell's_moment_μB": 2.0, "guest's_Hirshfeld_moment_μB": 1.39, "highest_filled_level": {"over_the_film's_valence_edge_eV": -0.29, "share_on_the_guest": 0.58}, "lowest_empty_level": {"over_the_film's_valence_edge_eV": 0.74, "share_on_the_guest": 0.62}, "atoms_within_3.6_Å_of_the_guest_xyz": "O 1.85 0.36 -0.55; O 0.01 1.20 1.56; O -0.57 -0.64 -1.83; O 0.76 -1.89 0.12; O -1.52 -0.81 1.14; O -0.02 1.80 -1.11; Al -0.53 0.96 -2.62; Al 2.16 -1.74 -1.03; Al -2.76 -1.38 0.01; Al 1.28 0.72 2.73; Al 1.88 2.20 -1.15; Mg -2.60 1.54 -0.76; Al -0.94 -1.34 2.77; Al -1.58 2.01 2.15; Al 3.43 0.44 0.48; O -2.19 -2.62 -1.00; Al 0.37 -3.38 1.05; O -3.42 -0.19 -1.10"}}}}, "run_times": ["the guest's starting places, by geometry alone, 2 runs: 9 to 10 s each on 4 vCPUs (AMD EPYC 9755).", "relaxations with a learned potential, and not DFT, 24 runs (106 atoms): 4 to 16 s each on one shared H100.", "relaxations at each charge, in r²SCAN at the searches' cutoff, in our DFT code, 2 runs (106 atoms): 345 to 509 s each on one H100.", "relaxations at each charge, in r²SCAN at the searches' cutoff, in our DFT code, 13 runs (106 atoms): 787 to 2,211 s each on 4 vCPUs (AMD EPYC 9755).", "relaxations of the film with the guest taken out, in r²SCAN at the searches' cutoff, in our DFT code, 5 runs (105 atoms): 134 to 521 s each on 4 vCPUs (AMD EPYC 9755).", "single points in r²SCAN, with the search for lower states, in our DFT code, 5 runs (105 atoms): 38 to 229 s each on 8 vCPUs (AMD EPYC 9755).", "single points in r²SCAN, then r²SCAN+rVV10, then PBEsol, with the search for lower states, in our DFT code, 14 runs (105 to 106 atoms): 49 to 403 s each on 8 vCPUs (AMD EPYC, AMD EPYC 9755).", "single points in HSE06, then DD-PBE0, with the search for lower states, in our DFT code, 2 runs (105 atoms): 14 to 19 s each on one H200.", "single points in HSE06, then DD-PBE0, with the search for lower states, in our DFT code, 12 runs (106 atoms): 30 to 53 s each on one H100.", "the free atom in r²SCAN, in our DFT code (1 atoms): 30 s on 8 vCPUs (AMD EPYC).", "the free atom in r²SCAN+rVV10, in our DFT code (1 atoms): 38 s on 8 vCPUs (AMD EPYC).", "the free atom in PBEsol, in our DFT code (1 atoms): 22 s on 8 vCPUs (AMD EPYC).", "the free atom in HSE06, in our DFT code (1 atoms): 49 s on 8 vCPUs (AMD EPYC).", "the free atom in DD-PBE0, in our DFT code (1 atoms): 66 s on 8 vCPUs (AMD EPYC 9755).", "the guest's own crystal, relaxed in r²SCAN, in our DFT code (2 atoms): 19 s on 8 vCPUs (AMD EPYC).", "the guest's own crystal, relaxed in r²SCAN+rVV10, in our DFT code (2 atoms): 22 s on 8 vCPUs (AMD EPYC).", "the guest's own crystal, relaxed in PBEsol, in our DFT code (2 atoms): 13 s on 8 vCPUs (AMD EPYC)."]}